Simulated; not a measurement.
{"formula": "Ti3SnO8", "space_group": "Immm", "property": "Bader charges", "method": {"name": "r²SCAN, with Bader's analysis of the density", "program": "our DFT code", "known_error": "In our tests on over 100 crystals, our DFT code's and VASP's mean charges of an element differed by 0.01 e in the median, and by about 0.3 e at most, in perchlorates, where our DFT code's match a calculation with all the electrons."}, "notes": ["A Bader charge is not an oxidation state: in a salt it's usually smaller, and in an alloy it also counts how the atoms share the space.", "Our own script averages the atoms' charges, and gives any maximum of the density on a bond between two like atoms of a non-metal or metalloid to those atoms.", "The values leave out spin–orbit coupling.", "The remaining notes are on the crystal's structure and ground state.", "Another structure of this formula, one from Alexandria in space group P2, lies 14 meV per atom below the crystal.", "The gap in r²SCAN is typically 20 to 30% too narrow, by our tests."], "structure": {"cell": {"a": 6.032, "b": 6.565, "c": 6.568}, "sites": [["Ti", "2a", 0, 0, 0], ["Ti", "4f", 0.2513, 0.5, 0], ["Sn", "2b", 0, 0.5, 0.5], ["O", "4i", 0, 0, 0.3072], ["O", "4j", 0.5, 0, 0.3105], ["O", "8n", 0.2384, 0.1997, 0]], "relaxed_in": "r²SCAN", "starting_structure": "an ordered model of a disordered alloy, made by putting other elements into a structure from the Materials Project or the Crystallography Open Database and relaxing it with the learned potential PET-OMat"}, "values": {"mean_charges_e": {"Ti": 2.39, "Sn": 2.63, "O": -1.22}, "mean_basin_volumes_Å3": {"Ti": 6.9, "Sn": 9.6, "O": 12.5}}, "ground_state": {"method": "r²SCAN", "program": "our DFT code", "energy_above_hull_meV_per_atom": 37, "magnetic_order": "none"}, "run_times": {"this_property": ["Our DFT code, r²SCAN single point with Bader charges (12 atoms, 288 k-points): 13 s on 4 vCPUs (AMD EPYC)."]}}